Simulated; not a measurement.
{"material": "P4/nmm LaOF(001) on Fm-3m ZrN(100)", "what": "A dielectric film's permittivity, and the inverse capacitance of its ideal interface, calculated in r²SCAN+rVV10", "check_against_measurements": "The interface capacitance from this method failed its check against measurements, so it is only an ideal, abrupt interface's and shouldn't be taken for a real device's. On six measured capacitors it did worse than guessing, being about 60 m²/F too low for two of amorphous Al₂O₃, for which sapphire stood in, and from 7 too low to 9 too high for the others. The permittivities were far better than guessing, but also missed the bars that were set beforehand: the static one through a few crystals with soft modes, and the electronic one narrowly.", "cell": {"method": "Both lattices are from r²SCAN+rVV10 in VASP, and the electrode is strained to fit the film. This is the pair's smallest fit, whose faces needn't be those that would grow. The learned potential PET-MAD, with D3's dispersion, relaxed 32 placings and chose the endings and how the two lie. r²SCAN+rVV10 in our DFT code then relaxed the stack to 0.01 eV/Å, within any symmetry that it nearly had, and with the electrode's last 3 Å held where that potential left it. The DFT runs have no spin. It wasn't searched for unstable modes, and nothing tests whether the two would react.", "film": {"bulk_lattice_lengths_A": [4.059, 4.059, 5.797], "atoms": 120, "thickness_between_outer_atoms_A": 22.7, "plane_at_the_interface_before_relaxing": "5 F"}, "electrode": {"bulk_lattice_lengths_A": [4.58, 4.58, 4.58], "atoms": 80, "thickness_between_outer_atoms_A": 9.4, "plane_at_the_interface_before_relaxing": "8 Zr and 8 N", "strain_in_the_plane": "−0.9% and −0.9%"}, "shortest_distance_across": "2.20 Å, from the electrode's Zr to the film's F"}, "definitions": "The permittivity is along the film's normal. For a film of thickness t, 1/C per area is t/(ε ε₀) plus this one interface's inverse capacitance, and a capacitor's other interface adds its own. t counts from where the film would begin if all its atoms had the density of its middle, and each Å by which that plane is moved into the film adds 11.29/ε m²/F. A negative value only means that the film acts thinner than t. The added oxide thickness is the same quantity in Å of SiO₂. The electrode's imperfect screening is included. A small part of that, the Fermi level's rise within its bands, was worked out from its levels outside the program. Here t counts from 1.76 Å above the electrode's highest atom. Our DFT code's own output counts t from the input's dielectric_boundary, midway between the two sides, and lacks that small part, so it prints another value.", "with_relaxed_ions": {"method": "r²SCAN+rVV10, on 3×3 k-points with 0.15 eV of Gaussian smearing. A charged sheet over the film draws in 3×10¹² electrons per cm², and the values come from a straight line through the potential's change in the film. The ions relax in its field, at 0 K, with the film free along its normal and in shear but clamped in its plane. Constant forces cancel those that the first relaxation left.", "program": "Our DFT code (PAW, 500 eV)", "known_error": "The permittivity was a median of 4% from measurements at room temperature, on 39 crystals, but four of the five measured above 30 came out 18 to 110% too high. The inverse capacitance failed its check, and in trials on about 40 stacks a thicker film, a tighter relaxation or an electrode's finer k-mesh moved it by up to 0.8 m²/F, but for one that then fell into another structure.", "warnings": ["Some of these results are doubtful; see the notes after them."], "errors_from_the_lines_bend_and_any_leak_alone": {"permittivity": 0.5, "inverse_capacitance_m2_per_F": 0.6}, "static_permittivity": 10.7, "inverse_interface_capacitance_m2_per_F": -0.1, "added_oxide_thickness_A": 0.0, "notes_on_the_results": {"warnings": ["The gate stack's results may be inaccurate because the permittivity varies by 4.8% near the middle of the film. Use a thicker film of one material."]}}, "with_frozen_ions": {"method": "r²SCAN+rVV10, on 3×3 k-points with 0.15 eV of Gaussian smearing. A charged sheet over the film draws in 3×10¹² electrons per cm², and the values come from a straight line through the potential's change in the film. The ions are frozen.", "program": "Our DFT code (PAW, 500 eV)", "known_error": "The permittivity was 5% too high on average, against 36 measured crystals. This inverse capacitance wasn't compared with measurements. A k-mesh twice as fine moved it by up to 0.3 m²/F on ten electrodes. VASP repeated it within 0.5 on five of the six stacks that had a value in both codes.", "warnings": ["Some of these results are doubtful; see the notes after them."], "errors_from_the_lines_bend_and_any_leak_alone": {"permittivity": 0.06, "inverse_capacitance_m2_per_F": 0.8}, "electronic_permittivity": 3.15, "inverse_interface_capacitance_m2_per_F": -2.2, "added_oxide_thickness_A": -0.7, "notes_on_the_results": {"warnings": ["The gate stack's results may be inaccurate because the permittivity varies by 1.9% near the middle of the film. Use a thicker film of one material."]}}, "bulk_crystal": {"method": "The dielectric response of the film's bulk crystal in r²SCAN+rVV10, along the film's normal, at 0 K and in a fixed cell", "program": "our DFT code", "known_error": "Against measurements, the electronic value was 5% too high on average (41 crystals). The static one was a median of 5% off (43), but up to 60% too high where a mode is soft, and over three times too high in rutile.", "pressure_at_this_lattice_GPa": 0.3, "static_permittivity": 10.7, "electronic_permittivity": 3.15}, "structure": {"about": "As relaxed above. The first 120 atoms are the film's.", "cell_in_the_plane_A": [[4.059, 8.117], [-8.117, 4.059]], "symbols": "F La O O La F F La O O La F F La O O La F F La O O La F F La O O La F F La O O La F F La O O La F F La O O La F F La O O La F F La O O La F F La O O La F F La O O La F F La O O La F F La O O La F F La O O La F F La O O La F F La O O La F F La O O La F F La O O La F F La O O La F Zr N Zr N Zr N Zr N Zr N Zr N Zr N Zr N Zr N Zr N Zr N Zr N Zr N Zr N Zr N Zr N Zr N Zr N Zr N Zr N Zr N Zr N Zr N Zr N Zr N Zr N Zr N Zr N Zr N Zr N Zr N Zr N Zr N Zr N Zr N Zr N Zr N Zr N Zr N Zr N", "positions_A": "-3.90 4.08 40.04; -3.90 6.11 38.71; -3.90 4.08 37.30; -1.87 6.11 37.58; -1.87 4.08 36.17; -3.90 4.08 34.46; -1.87 6.11 34.58; -3.90 6.11 32.87; -3.89 4.08 31.60; -1.87 6.11 31.64; -1.87 4.08 30.36; -3.89 4.08 28.70; -1.86 6.10 28.73; -3.89 6.10 27.07; -3.89 4.07 25.81; -1.86 6.10 25.82; -1.86 4.08 24.55; -3.90 4.08 22.91; -1.87 6.11 22.94; -3.93 6.10 21.24; -3.91 4.04 20.04; -1.90 6.07 20.09; -1.93 4.08 18.68; -0.99 6.09 17.47; -3.90 8.13 40.04; -3.90 10.16 38.71; -3.90 8.13 37.30; -1.87 10.16 37.58; -1.87 8.13 36.17; -3.90 8.13 34.46; -1.87 10.16 34.58; -3.90 10.16 32.87; -3.89 8.13 31.60; -1.87 10.16 31.64; -1.87 8.13 30.36; -3.89 8.13 28.70; -1.86 10.16 28.73; -3.89 10.16 27.07; -3.89 8.13 25.80; -1.86 10.16 25.82; -1.87 8.13 24.56; -3.90 8.13 22.86; -1.86 10.16 22.94; -3.89 10.16 21.25; -3.91 8.14 19.89; -1.84 10.13 20.09; -1.82 8.06 18.82; -2.29 9.85 17.35; -7.96 4.08 40.04; 0.16 2.05 38.71; 0.16 0.02 37.30; -5.93 6.11 37.58; -5.93 4.08 36.17; 0.16 0.02 34.46; -5.93 6.11 34.58; 0.16 2.05 32.87; 0.16 0.02 31.60; -5.92 6.11 31.64; -5.92 4.08 30.36; 0.16 0.02 28.70; -5.92 6.11 28.72; 0.17 2.05 27.07; 0.17 0.02 25.80; -5.92 6.11 25.81; -5.92 4.07 24.55; 0.17 0.02 22.87; -5.93 6.11 22.89; 0.20 2.06 21.22; -7.92 4.06 19.94; -5.92 6.11 19.93; -5.86 3.98 18.76; -4.00 5.12 17.48; 0.16 4.08 40.04; 0.16 6.11 38.71; 0.16 4.08 37.30; 2.19 6.11 37.58; 2.19 4.08 36.17; 0.16 4.08 34.46; 2.19 6.11 34.58; 0.16 6.11 32.87; 0.16 4.08 31.60; 2.19 6.11 31.64; 2.19 4.08 30.36; 0.16 4.08 28.70; 2.20 6.11 28.73; 0.17 6.11 27.07; 0.17 4.08 25.80; 2.20 6.10 25.82; 2.20 4.08 24.55; 0.17 4.07 22.88; 2.20 6.10 22.93; 0.16 6.10 21.29; 0.17 4.12 19.96; 2.19 6.13 20.07; 2.11 4.17 18.78; 2.14 6.39 17.32; 0.16 8.13 40.04; 0.16 10.16 38.71; 0.16 8.13 37.30; -1.87 2.05 37.58; 2.19 8.13 36.17; 0.16 8.13 34.46; -1.87 2.05 34.58; 0.16 10.16 32.87; 0.16 8.13 31.60; -1.87 2.05 31.64; 2.19 8.13 30.36; 0.16 8.13 28.70; -1.86 2.05 28.73; 0.17 10.16 27.07; 0.17 8.13 25.80; -1.86 2.05 25.82; 2.20 8.14 24.56; 0.17 8.13 22.91; -1.84 2.04 22.94; -3.88 2.05 21.31; 0.19 8.13 19.99; -1.83 2.10 20.08; 2.22 8.26 18.78; -3.13 2.04 17.54; -5.10 8.12 6.21; -3.07 7.11 6.00; -3.07 7.11 8.40; -4.09 5.08 8.37; -5.10 8.12 10.65; -3.07 7.11 10.69; -3.04 7.10 12.97; -5.10 8.12 12.94; -5.09 8.12 15.09; -3.06 7.14 15.33; -7.13 4.06 6.21; -5.10 3.05 6.00; -5.10 3.05 8.40; -2.06 9.14 8.37; -7.13 4.07 10.66; -5.10 3.05 10.68; -5.08 3.05 12.96; -7.13 4.06 12.96; -7.16 4.08 15.15; -5.09 3.09 15.26; -4.09 5.08 6.21; -2.06 4.07 6.00; -2.06 4.06 8.40; -3.07 2.03 8.37; -4.08 5.08 10.67; -2.06 4.06 10.70; -2.05 4.06 13.00; -4.09 5.08 12.99; -4.09 5.10 15.27; -2.05 4.05 15.36; -1.04 6.09 6.21; 0.99 5.08 6.00; 0.98 5.08 8.40; -0.03 3.05 8.37; -1.05 6.09 10.67; 0.98 5.08 10.68; 0.94 5.07 12.95; -1.04 6.09 12.99; -1.03 6.10 15.27; 0.98 5.04 15.22; -2.06 9.14 6.21; -0.03 8.12 6.00; -0.03 8.12 8.40; -1.04 6.09 8.37; -2.05 9.14 10.67; -0.03 8.12 10.69; -0.04 8.12 12.98; -2.06 9.15 12.98; -2.09 9.19 15.21; -0.04 8.12 15.33; -3.07 2.04 6.21; -1.04 1.02 6.00; -1.04 1.02 8.40; 2.00 7.11 8.37; -3.07 2.04 10.67; -1.05 1.02 10.69; -1.07 1.03 12.97; -3.08 2.03 13.01; -3.08 2.02 15.30; -1.08 0.98 15.32; -0.03 3.05 6.21; -6.11 6.09 6.00; -6.12 6.09 8.40; -7.13 4.06 8.37; -0.04 3.04 10.65; -6.12 6.09 10.68; -6.12 6.08 12.95; -0.03 3.04 13.01; 0.02 3.00 15.30; -6.09 6.09 15.27; 2.00 7.11 6.21; -4.08 10.15 6.00; -4.09 10.15 8.40; -5.10 8.12 8.37; 2.00 7.11 10.66; -4.09 10.15 10.66; -4.08 10.16 12.92; 2.00 7.10 12.96; 2.01 7.05 15.20; -4.10 10.15 15.17"}, "run_times": ["structure search with the learned potential PET-MAD and D3 (200 atoms): 472 s on 16 vCPUs (AMD EPYC).", "r²SCAN+rVV10 relaxation of the stack in our DFT code (200 atoms): 1,944 s on 32 vCPUs (AMD EPYC).", "r²SCAN+rVV10 gating of the stack with frozen ions in our DFT code (200 atoms): 1,359 s on 32 vCPUs (AMD EPYC).", "r²SCAN+rVV10 gating of the stack with relaxed ions in our DFT code (200 atoms): 3,482 s on 60 vCPUs (Intel Xeon).", "r²SCAN+rVV10 dielectric response of the bulk crystal in our DFT code (6 atoms): 29 s on 16 vCPUs (AMD EPYC)."]}